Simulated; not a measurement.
{"formula": "La2Cr2C3", "space_group": "C2/m", "property": "relaxed structure and formation energy", "method": {"name": "r²SCAN", "program": "dft", "known_error": "On magnetic metals in our tests, it missed measured formation enthalpies by 0.08 eV per atom and volumes by 2% on average. Its competing phases and elements may have used any of our builds. Put on one zero, their energies agreed within 0.13 meV per atom in nine of ten, but about one magnetic run in fifty ended in another state."}, "notes": ["The hull is built from a list of measured and predicted phases of these elements, in the same method. Most of those were relaxed by a learned potential and then loosely by DFT, which in a few left the potential's cell as it was.", "In our tests the cohesive energies of 22 transition metals missed by 0.4 eV per atom on average, and a compound carries its elements' errors in proportion.", "The states at the Fermi level are averaged over about 0.1 eV.", "A label such as C1 counts that element's sites, in the structure's order.", "Our list of phases has no other structure of this formula, so none was compared.", "r²SCAN puts the magnetic metals Cr, Fe and Co too low in energy beside many of their compounds, so one that has been made can seem unstable, most of all where that element is among its competing phases. In our tests, the formation energies of CoSb, Co₂P, Zr₂Co, HfCo₂, FeGe, FeSi and Cr₃Si lay about 0.1 to 0.2 eV per atom above measured ones, but those of Pt's alloys with Cr or Fe (CrPt₃, FePt, FePt₃ and Fe₃Pt) lay about as far below."], "caution": "Some of these results are doubtful; see the notes after them.", "structure": {"cell": {"a": 10.369, "b": 3.603, "c": 5.89, "beta": 104.44}, "sites": [["La", "4i", 0.4026, 0, 0.677], ["Cr", "4i", 0.1603, 0, 0.9059], ["C", "2a", 0, 0, 0], ["C", "4i", 0.3036, 0, 0.197]], "relaxed_in": "r²SCAN", "before_relaxation": {"source": "a guess, made by putting other elements into another crystal's structure, and relaxing or resizing it with learned potentials", "space_group": "C2/m", "cell": {"a": 10.321, "b": 3.646, "c": 5.924, "beta": 104.85}, "sites": [["La", "4i", 0.4056, 0, 0.6816], ["Cr", "4i", 0.1626, 0, 0.9095], ["C", "2a", 0, 0, 0], ["C", "4i", 0.3073, 0, 0.1977]]}}, "values": {"formation_energy_eV_per_atom": -0.213, "energy_above_hull_meV_per_atom": 20, "cohesive_energy_eV_per_atom": 5.6, "band_gap_eV": 0.0, "states_at_fermi_level_per_eV_per_atom": 0.49, "unenhanced_sommerfeld_coefficient_mJ_per_K2_per_mol_of_atoms": 1.17, "density_g_per_cm3": 6.51, "volume_Å3_per_atom": 15.22, "magnetic_order": "antiferromagnetic", "kind_of_order_is_decided_in_this_method": true, "net_moment_μB_per_formula_unit": 0.0, "dimensions_of_bonding": 3, "is_polar": false, "nearest_neighbours_Å": {"Cr–C": 1.88, "La–C": 2.63}, "neighbours": {"La": "6 C at 2.63 to 3.03 Å, 5 Cr (1 at 3.13, 2 at 3.23 and 2 at 3.24 Å) and 6 La at 3.24 to 3.84 Å [1 more C at 3.46 Å]", "Cr": "4 C (1 at 1.88 and 3 at 1.97 Å), 2 Cr at 2.63 Å and 5 La (1 at 3.13, 2 at 3.23 and 2 at 3.24 Å)", "C1": "2 Cr at 1.88 Å (180° apart) and 4 La at 2.63 Å", "C2": "3 Cr at 1.97 Å and 4 La (1 at 2.76, 1 at 2.95 and 2 at 3.03 Å)"}, "lowest_mixture_of_other_formulas": [{"formula": "La12Cr5C15", "space_group": "P-62m", "share_of_atoms": 0.508, "formation_energy_eV_per_atom": -0.265, "structure_is_by_analogy": true}, {"formula": "La3Cr2C6", "space_group": "P6_3/m", "share_of_atoms": 0.349, "formation_energy_eV_per_atom": -0.283, "structure_is_by_analogy": true}, {"formula": "Cr", "share_of_atoms": 0.143}], "energy_above_that_mixture_meV_per_atom": 20}, "notes_on_the_results": {"notes": ["DFT reaches this structure both by itself and after a learned potential has taken the relaxation's first steps. No distortion of lower symmetry was looked for, except any that an order of spins or orbitals brings, so the crystal may be unstable against one.", "Through its 6 C, La shares edges with 6 La and 5 Cr, and corners with 6 La (La–C–La 133 to 180°) and 6 Cr. Through its 4 C, Cr shares edges with 5 La and 2 Cr, and corners with 6 La and 3 Cr (Cr–C–Cr 133 to 180°).", "The formation energy is relative to double hcp La, antiferromagnetic bcc Cr and graphite.", "The relaxed crystal is itself among the listed phases, one built by analogy with a form of Sm₂Cr₂C₃.", "DFT often gives a metal weak moments that the real one lacks, so this one's may not be real."]}, "run_times": {"relaxation_and_ground_state": ["The learned potential PET-OMat, first guess at the structure, which DFT may not use (7 atoms): 11 s on 4 vCPUs (AMD EPYC).", "r²SCAN single point, 10 runs (7 atoms): from 8 s (300 k-points, light settings) to 26 s (288 k-points, spin-polarised, light settings) on 4 vCPUs (AMD EPYC), summing to 2.4 min.", "r²SCAN single point, 15 runs: from 8 s (14 atoms, 144 k-points, spin-polarised, light settings) to 34 s (14 atoms, 480 k-points, spin-polarised) on 16 vCPUs (AMD EPYC), summing to 3.4 min.", "r²SCAN relaxation, 11 runs: from 13 s (7 atoms, 144 k-points, spin-polarised, 7 steps) to 54 s (7 atoms, 300 k-points, spin-polarised, 17 steps) on 16 vCPUs (AMD EPYC), summing to 5.6 min.", "r²SCAN single point with band energies (14 atoms, 480 k-points, bands at 315 k-points, spin-polarised): 43 s on 16 vCPUs (AMD EPYC).", "Together these used 2.8 vCPU-hours."]}}